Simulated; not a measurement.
{"formula": "SmAuSn", "space_group": "P6_3mc", "property": "Seebeck coefficient against doping and temperature", "of": {"carriers": "electrons"}, "method": {"name": "Boltzmann equation at a constant relaxation time, on HSE06's bands without spin–orbit coupling, as our own script fitted them to its levels and r²SCAN's", "program": "Our DFT code and BoltzTraP2 26.3.1", "known_error": "In our tests on five undoped semimetals at 300 K, it had the wrong sign in two, and missed the measured coefficients by 8 to 79 μV/K, while it gave another, Fe₂VAl, a false gap of about 1 eV. In later tests with our DFT code on ScAs and WSi₂, whose bands overlap by over 1 eV, it had the right signs, and missed their small coefficients by up to 7 μV/K. Our only test on a doped crystal whose bands overlap by over 0.1 eV in r²SCAN was Cu₃SbSe₄, which is really a semiconductor, and there it missed measured coefficients by up to 370 μV/K. Those tests were with spin–orbit coupling."}, "notes": ["BoltzTraP2 interpolated the bands from 664 k-points that symmetry leaves distinct, and misses further points near the edges by about 2 meV.", "Each mass is that of one parabolic band with as many electrons and the same conductivity or Seebeck coefficient. Those are of the electrons alone, and count the undoped crystal's own among them.", "The values without an axis are for grains of all orientations side by side.", "While one sign of carrier conducts, the coefficient depends on how the relaxation time changes with energy, and not on its length. The second set of values has scattering in proportion to the density of states, which in doped crystals missed measurements by more, nearly always falling short, and sometimes had the wrong sign. Among undoped semimetals it had the measured sign in CoSi, NbP, NbAs, TaAs and ScAs, but on r²SCAN's bands not in Fe₂VAl.", "Doping only moves the Fermi level in the static crystal's bands, which is crude at 10²¹ per cm³. Phonon drag and polarons are left out, and whether the crystal can be so doped or so heated isn't calculated.", "The remaining notes are on the crystal's structure and ground state.", "A real form can lie above another if it is made at high pressure or temperature. DFT can also misrank two forms, as r²SCAN puts rutile above anatase, and hcp Co above bcc.", "Sm is calculated as trivalent, with its 4f electrons held in the core, so their moment and levels are left out. Its PAW file is pslibrary's, regenerated with an added f projector that was set by agreement with VASP.", "The ground state's values with spin–orbit coupling are our DFT code's without it, plus the changes that VASP finds in r²SCAN, since our DFT code can't add it with our PAW files that hold 4f electrons in the core."], "caution": "Some of these results are doubtful; see the notes after them.", "values": {"net_doping_per_cm3": [1e+18, 1e+19, 1e+20, 1e+21], "seebeck_coefficient_microvolt_per_K": {"300 K": [-17, -17, -20, -30], "600 K": [-18, -19, -26, -48], "900 K": [-15, -16, -23, -55]}, "seebeck_coefficient_with_scattering_by_density_of_states_microvolt_per_K": {"300 K": [110, 109, 101, 24], "600 K": [97, 99, 111, 102], "900 K": [71, 73, 84, 122]}, "seebeck_coefficient_by_axis_microvolt_per_K": {"a": {"300 K": [-12, -13, -16, -22], "600 K": [-10, -11, -17, -35], "900 K": [-5, -6, -12, -38]}, "c": {"300 K": [-41, -42, -48, -56], "600 K": [-60, -62, -73, -92], "900 K": [-66, -68, -81, -112]}}, "conductivity_over_relaxation_time_1e18_per_ohm_m_s": {"300 K": [47, 48, 50, 71], "600 K": [50, 50, 51, 71], "900 K": [54, 54, 55, 71]}, "conductivity_over_relaxation_time_by_axis_1e18_per_ohm_m_s": {"a": {"300 K": [61, 61, 63, 83], "600 K": [64, 64, 65, 82], "900 K": [68, 68, 68, 81]}, "c": {"300 K": [21, 21, 23, 48], "600 K": [22, 23, 25, 49], "900 K": [25, 25, 27, 50]}}, "undoped_seebeck_coefficient_microvolt_per_K": {"300 K": -16, "600 K": -18, "900 K": -15}, "undoped_seebeck_coefficient_with_scattering_by_density_of_states_microvolt_per_K": {"300 K": 110, "600 K": 97, "900 K": 71}, "undoped_seebeck_coefficient_by_axis_microvolt_per_K": {"a": {"300 K": -12, "600 K": -10, "900 K": -5}, "c": {"300 K": -41, "600 K": -60, "900 K": -66}}, "undoped_conductivity_over_relaxation_time_1e18_per_ohm_m_s": {"300 K": 47, "600 K": 50, "900 K": 54}, "undoped_conductivity_over_relaxation_time_by_axis_1e18_per_ohm_m_s": {"a": {"300 K": 61, "600 K": 64, "900 K": 68}, "c": {"300 K": 21, "600 K": 22, "900 K": 25}}, "undoped_carriers_of_each_sign_per_cm3": {"300 K": 1.9e+20, "600 K": 2.1e+20, "900 K": 2.6e+20}, "fermi_level_above_the_conduction_band_bottom_eV": {"300 K": [0.05, 0.06, 0.07, 0.17], "600 K": [0.02, 0.02, 0.04, 0.16], "900 K": [-0.02, -0.02, 0.0, 0.14]}, "conductivity_mass_in_electron_masses": {"300 K": [0.54, 0.54, 0.57, 0.75], "600 K": [0.65, 0.65, 0.67, 0.79], "900 K": [0.74, 0.74, 0.75, 0.83]}, "seebeck_mass_in_electron_masses": {"300 K": [1.7, 1.7, 1.8, 2.3], "600 K": [2.0, 2.0, 2.0, 2.2], "900 K": [2.0, 2.0, 2.0, 2.0]}, "highest_power_factor_over_relaxation_time_1e10_W_per_m_K2_s": {"300 K": 6.4, "600 K": 16, "900 K": 22}, "doping_at_that_power_factor_per_cm3": {"300 K": 1e+21, "600 K": 1e+21, "900 K": 1e+21}, "seebeck_coefficient_at_that_power_factor_microvolt_per_K": {"300 K": -30, "600 K": -48, "900 K": -55}, "overlap_of_these_bands_eV": 0.72}, "structure": {"cell": {"a": 4.712, "c": 7.588}, "sites": [["Sm", "2a", 0, 0, 0], ["Au", "2b", "1/3", "2/3", 0.1769], ["Sn", "2b", "1/3", "2/3", 0.775]], "relaxed_in": "r²SCAN", "starting_structure": "a calculated one from the Materials Project"}, "ground_state": {"method": "r²SCAN", "program": "our DFT code", "energy_above_hull_meV_per_atom": 34, "magnetic_order_without_4f_moments": "none"}, "notes_on_the_results": {"notes": ["The bands are r²SCAN's, corrected by a fit to HSE06's own levels at 78 k-points. Near the edges the fit misses a point that is left out of it by about 19 meV, on average.", "The bands have an overlap of 0.72 eV, against an overlap of 0.62 eV in r²SCAN. A narrow gap or an overlap can change much with the method, and these results with it. The 4f electrons of Sm are held in the core. That leaves out their moments, which would scatter the carriers, and their levels, which may lie in the gap and trap them.", "Within 0.3 eV of their bottom, the conduction bands have minima at M (3 valleys). Valleys with a barrier of under 15 meV between them count as one.", "These bands leave out spin–orbit coupling, which our DFT code can't give with the PAW files that we made to hold 4f in the core. It would change the coefficient wherever it splits or moves a band's edge. In VASP's r²SCAN, the bands have an overlap of 0.60 eV with it, and an overlap of 0.62 eV without.", "If the real crystal has a gap, even HSE06 may leave it too narrow or closed, since the structure was relaxed without one, which can move the bonds that set it.", "The undoped crystal's own electrons and holes change the coefficient by 10 μV/K or more up to 10²¹ per cm³ at 300 K, up to 10²¹ at 600 K and up to 10²¹ at 900 K, and the second set's often at heavier doping and lower temperature too. Those values hang on the overlap, and on giving electrons and holes the same relaxation time.", "The undoped values hang on the overlap, and the coefficient above all on the assumption that electrons and holes have the same relaxation time. At 300, 600 and 900 K the two sets disagree even in its sign, so the bands alone don't settle it.", "The highest power factor is sought among the dopings of 10¹⁷ to 10²¹ per cm³ that give the coefficient the carriers' own sign, and leave the Fermi level within 0.5 eV of the overlap. At 300, 600 and 900 K it is still rising at one of those limits. At 300, 600 and 900 K its coefficient is under 100 μV/K in size, so the carriers' own conduction of heat would leave a poor thermoelectric.", "The remaining notes are on the crystal's structure and ground state.", "The crystal lies 34 meV per atom above another structure of this formula, one from the Materials Project in space group F-43m."]}, "run_times": {"this_property": ["Our DFT code, r²SCAN single point with band energies, 5 runs (6 atoms, 486 k-points): from 9 s (bands at 10 k-points) to 29 s (bands at 179 k-points) on 4 vCPUs (AMD EPYC), summing to 80 s.", "Our DFT code, r²SCAN single point with band energies, 2 runs (6 atoms, 486 k-points): 12 s (bands at 244 k-points) and 15 s (bands at 245 k-points) on 16 vCPUs (AMD EPYC).", "Gaussian-process model of a hybrid's correction to the bands, 4 runs: 2 s each on 4 vCPUs, summing to 8 s.", "Our DFT code, HSE06 single point with band energies, 3 runs (6 atoms, 75 k-points, light settings): from 2.6 min (bands at 20 k-points) to 4.0 min (bands at 28 k-points) on 16 vCPUs (AMD EPYC), summing to 9.7 min.", "BoltzTraP2, band interpolation and Boltzmann transport (6 atoms, 10 bands, 664 irreducible k-points): 31 s on 4 vCPUs (Intel Xeon).", "BoltzTraP2, band interpolation and search for valleys (6 atoms, 10 bands, 664 irreducible k-points): 25 s on 4 vCPUs (Intel Xeon).", "Together these used 2.9 vCPU-hours."]}}